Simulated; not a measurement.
{"film": "amorphous Sn–Zn oxide (Sn:Zn = 2:1)", "defect": "an oxygen vacancy", "series": "Oxygen vacancies in amorphous Sn–Zn oxide (Sn:Zn = 2:1), from site to site", "method": "Plane-wave PAW DFT in our DFT code, at the one k-point (¼, ¼, ¼) and at the film's own fixed lattice. r²SCAN found the structures, with the middle of a smooth cutoff at 330 eV in the searches and then at 540 eV. HSE06, DD-PBE0 and HISS are single points at those structures, at 510 eV. DD-PBE0 has 1/ε∞ = 0.261 of exact exchange, by the film's calculated ε∞, and HISS is a double range-separated hybrid. An even number of electrons was relaxed without spin, and then tested for a lower magnetic state in r²SCAN, but in the hybrids only at saddles with a narrow gap. \"HSE06, relaxed\" is no single point, but has each structure converged again in HSE06. At each charge DFT relaxed starting structures about the site, and for a full shell that stayed there a learned potential proposed more. The lowest form at the site was taken, which needn't be the lowest in the cell. Where hops were searched, it then settled, step by step, into any lower minimum that it reaches with its electrons kept, either over less than 0.2 eV or, if that minimum is no hop away, by a way no higher than its lowest hop. Values are for the settled form unless they say otherwise. A vacancy lies at that O site of the perfect film which is left over when all O are matched to those by the least movement, so it can move while trapped electrons stay on some of the same metals. An ionised one often settles at another site, and its main level then includes that move. Annealing, which wasn't done, would let an ionised one find lower sites and the glass close up further about it, and so raise its levels. Where no other start held two electrons, some moved metals or an O by 1 to 3 Å to make room for them, and how fast such a form arises is unknown. A formation energy has the Fermi level at the conduction edge, counts O from ½O₂ and H from ½H₂ at rest, and has Kumagai and Oba's correction for a charge's images. A level (q/q′) is the Fermi level at which those charges tie. Levels are counted from the same method's conduction edge in the perfect cell, with its atoms at rest, so a negative one is in the gap and a positive one in the band. That edge is at Γ, from a 2×2×2 mesh. Electrons that spread over more than a quarter of the atoms are the band's, and give no value. Atoms' shares and charges, lengths and harmonic wavenumbers are r²SCAN's. A free energy adds the ideal gas and three modes for each atom that comes or goes, and no other change in the film's vibrations or edges. To see whether the glass itself had relaxed, each full shell's form was undone, with any missing O put back in the best of up to 25 holes. A form one hop away wasn't, and may include such a gain. It's the end of one of the lowest few hops, and others may end lower. A metal counts as bonded to O and to H within 2.6 and 2.35 Å for Sn and 2.5 and 2.25 Å for Zn. A bond to O is broken or made if it passes that by 0.15 Å on both sides. Coordinates are in Å from the O, the vacant site, the H or the middle of two H.", "film's_making": "The film is modelled by 6 cubic and periodic cells of 152 atoms, with no surface and no hydrogen of their own. They're fully oxidised (Sn at +4, Zn at +2), so no cation dopes them, and they have no carriers. A learned potential cooled each from a melt, at 30 K/ps from 1,900 to 700 K, at no pressure. Its cations began mixed at random, and cells so small can't show whether they would separate. r²SCAN relaxed the cells to zero pressure, though a cube keeps a shear stress, mostly of 1 to 2 GPa, and aged them: it put a vacancy (neutral, and +2) or a proton at each O, or a hydride beside each metal atom, relaxed, undid that and relaxed again, and kept forms that were over 0.04 eV lower with no O–O or metal–metal bond. A wider search can still find lower ones. A sputtered or ALD film isn't made so, and its structure may differ.", "known_errors": "A random sample of defects was repeated, across some tens of amorphous oxides of In or Sn with various other cations. At the same structures, 34 r²SCAN levels differed in VASP by 0.03 eV, and 70 formation energies by 0.05 (root mean squares; 2 and 4% of the gap). From each method's conduction edge, 136 levels lay on average 0.53 eV higher in r²SCAN than in the RPA with G₀W₀'s edge, and 0.38 higher in HSE06 (20 and 14% of G₀W₀'s gap). DD-PBE0's and HISS's differed from the RPA's by 2 and 4% of it (root mean squares), though their gaps are 19 and 23% wider. None of those was a one-electron level, or that of a hydroxyl's own search. The following tests are of the same methods in amorphous In–Ga–Zn oxides, and not in this film. At 34 sites r²SCAN's search was repeated with twice the effort and another seed. Of their 60 forms, 49 kept their energy within 0.05 eV. Seven came out lower, by up to 0.4 eV (about 30% of r²SCAN's gap), and four higher, by up to 0.75. Forms in five compositions were relaxed again in cells eight times as large, in r²SCAN at the lower cutoff and with no new search. Some bare vacancies then gave their electrons to the band, and fell by 0.4 to 1.5 eV (30% of r²SCAN's gap or more), so the small cell can hold forms that a film wouldn't. They were all three neutral ones whose filled level lay within 0.3 eV of the conduction edge, three of 13 from there to 0.7, and seven of nine at +1 within 0.6, but none of 13 deeper forms. With electrons kept at the defect, 39 levels moved by 0.05 eV (root mean square; 4% of that gap), and 81 formation energies by 0.06, but 20 others, in which more than five atoms move over 0.5 Å, by 0.18 (15%). Where the ionised vacancy barely stays at its site, how far it settles depends on the search. ", "lab_check": "Nothing that this method gives for defects in this film has been checked against measurements. Against six measured amorphous oxides with Sn or Mg, HSE06's gaps were on average 31% too narrow, and HISS's and DD-PBE0's 12 and 15% off (root mean squares). What follows is of the same method in oxides of In, Ga and Zn alone. We found no measured thermodynamic level or formation energy of this defect in an amorphous film, so those and their trends with composition are unchecked. In crystalline ZnO, each method makes the vacancy deep, with no stable +1 charge, as is observed. Its filled level's depth there was 32% (1.0 eV) less than its absorption peak's energy in HSE06, which misses our bar of 0.8 eV, and 9 to 11% less in DD-PBE0 and HISS. With no bar set, 53 neutral vacancies' filled levels in amorphous InGaZnO₄ were compared with the mean optical depths of states in two sorts of transistor, which were put down to vacancies only by comparison with DFT. On average HSE06's were 17 and 31% too shallow, DD-PBE0's 36 and 13% too deep, and HISS's within 15%. HSE06's gap of amorphous InGaZnO₄ is 21% under measured ones, and DD-PBE0's and HISS's are 8 to 9% over.", "cell": {"atoms": "Sn38 Zn19 O95", "side_Å": 12.41, "film's_density_g/cm³": 6.33}, "site": "cell 3, site 63 (SnZn2), an O that was chosen at random, apart from its cell's others", "that_O_in_the_perfect_film": {"its_metals_(and_how_many_O_each_has)": "Zn at 1.90 Å (4 O), Sn at 1.99 Å (5 O), Zn at 2.04 Å (4 O)", "Bader_charge_e": -1.27, "electron's_potential_energy_over_the_mean_at_O_eV": 0.08, "atoms_within_3.5_Å_xyz": "O 0.00 0.00 0.00; Zn -1.56 1.07 -0.05; Sn 0.79 -0.43 1.77; Zn 1.62 0.23 -1.22; O 2.42 -1.20 0.85; O 2.17 2.01 -0.06; O -0.86 2.79 0.74; O -0.09 -2.99 -0.48; Zn -1.37 -2.59 0.91; O 1.89 -1.60 -1.88; O 0.04 -2.17 2.25; O 1.45 1.29 2.50; O -2.11 1.91 -1.73; O -0.90 0.00 3.24; O -2.78 1.27 1.61"}, "cell's_gap_eV": {"r²SCAN": 1.11, "HSE06": 2.18, "DD-PBE0": 2.99, "HISS": 3.16, "HSE06, relaxed": 2.26}, "calculated_static_permittivity_in_the_correction": 14.4, "charges": [{"charge": "+2", "starting_structures": "25, of which 5 went to another place or bonding", "film's_change": {"furthest_move": "O by 1.68 Å", "move_over_0.5_Å": "14 O, 3 Zn and 4 Sn", "bonds_broken": "11 Sn–O and 5 Zn–O", "bonds_made": "7 Sn–O and 5 Zn–O"}, "atoms_within_3.5_Å_xyz": "O 1.23 -0.86 0.26; Zn -1.65 1.14 -0.12; Zn 2.39 0.30 -1.02; Sn 1.13 -0.88 2.23; O -0.80 2.32 1.10; Zn -1.42 -2.27 0.69; O -0.23 -2.87 -0.70; O 2.10 2.18 -0.20; O -3.13 0.16 0.40; O 1.63 1.08 2.50; O -0.54 -0.22 3.20; O -1.92 1.96 -1.81; Sn 1.85 -2.66 -0.60; O -0.10 -2.57 2.12", "formation_energy_eV": {"r²SCAN": 2.7, "HSE06": 2.64, "DD-PBE0": 3.34, "HISS": 3.45, "HSE06, relaxed": 2.79}, "of_which_the_images'_correction_in_r²SCAN_eV": 0.27, "a_lower_form_one_hop_away": {"hop": "the vacancy moves", "barrier_in_r²SCAN_eV": 1.44, "formation_energy_eV": {"r²SCAN": 2.46, "HSE06": 2.64, "DD-PBE0": 3.38, "HISS": 3.9, "HSE06, relaxed": 2.77}}}, {"charge": "+1", "starting_structures": "3, of which 2 gave electrons to the conduction band", "trapped_electrons": {"of_the_highest_filled_level": "Sn with 4 O has 18% (and gains 0.56 e), Zn with 3 O has 9% (and gains 0.14 e)", "closest_of_those_metals": "Sn–Zn at 3.16 Å, against 3.33 in the perfect film"}, "film's_change": {"furthest_move": "Zn by 0.47 Å"}, "trapped_electrons'_Kohn–Sham_level_eV": {"r²SCAN": -1.3, "HSE06": -2.02, "DD-PBE0": -2.79, "HISS": -2.8, "HSE06, relaxed": -1.95}, "formation_energy_eV": {"r²SCAN": 3.91, "HSE06": 3.97, "DD-PBE0": 4.35, "HISS": 4.69, "HSE06, relaxed": 4.05}, "of_which_the_images'_correction_in_r²SCAN_eV": 0.1}, {"charge": "0", "starting_structures": "34, of which 5 gave electrons to the conduction band", "trapped_electrons": {"in_a_bond_or_lone_pair_whose_level_is_mixed_with_r²SCAN's_highest_valence_state,_or_lies_under_it": "Sn with 4 O (and gains 0.87 e), Zn with 3 O (and gains 0.28 e)", "closest_of_those_metals": "Sn–Zn at 2.68 Å, against 3.33 in the perfect film"}, "film's_change": {"furthest_move": "Sn by 0.54 Å", "move_over_0.5_Å": "1 Sn"}, "atoms_within_3.5_Å_xyz": "Sn 0.47 -0.26 1.38; Zn -1.47 1.01 0.03; Zn 2.10 0.19 -1.25; O 2.30 -0.99 0.59; O 2.09 1.92 -0.06; O -0.11 -2.87 -0.52; O -0.82 2.77 0.74; O 0.12 -2.09 2.17; Zn -1.38 -2.60 0.95; O 1.45 1.15 2.48; O 1.92 -1.60 -1.96; O -2.05 1.86 -1.65; O -0.97 -0.03 3.31; O -2.76 1.27 1.63", "trapped_electrons'_Kohn–Sham_level_eV": {"HSE06": -1.99, "DD-PBE0": -2.75, "HISS": -2.7, "HSE06, relaxed": -2.03}, "formation_energy_eV": {"r²SCAN": 2.93, "HSE06": 2.71, "DD-PBE0": 2.73, "HISS": 3.0, "HSE06, relaxed": 2.72}}], "level_(+2/0)_from_the_conduction_edge_eV": {"r²SCAN": 0.11, "HSE06": 0.04, "DD-PBE0": -0.3, "HISS": -0.23, "HSE06, relaxed": -0.03}, "that_level_with_the_lower_forms_one_hop_away_eV": {"r²SCAN": 0.24, "HSE06": 0.04, "DD-PBE0": -0.32, "HISS": -0.45, "HSE06, relaxed": -0.02}, "stable_charge_at_the_conduction_edge,_before_any_hop": {"r²SCAN": "+2", "HSE06": "+2", "DD-PBE0": "0", "HISS": "0", "HSE06, relaxed": "0"}, "those_methods_agree_on_it": false, "levels_with_every_charge_at_the_chosen_site_eV": {"(+2/+1)": {"r²SCAN": 1.21, "HSE06": 1.33, "DD-PBE0": 1.01, "HISS": 1.24, "HSE06, relaxed": 1.26}, "(+1/0)": {"r²SCAN": -0.99, "HSE06": -1.26, "DD-PBE0": -1.62, "HISS": -1.7, "HSE06, relaxed": -1.33}}, "correlation_energy_U_there,_the_second_electron's_level_less_the_first's_eV": {"r²SCAN": -2.2, "HSE06": -2.59, "DD-PBE0": -2.63, "HISS": -2.94, "HSE06, relaxed": -2.59}, "repeats": [{"method": "Exact exchange with RPA correlation in our DFT code, on r²SCAN's orbitals, with a screening cutoff of 200 eV and at the same k-point and structures. The program warns of so coarse a mesh, but in one InGaZnO₄ cell a 2×2×2 one moved a level and two barriers by under 0.01 eV (about 1% of a barrier). The gap and the edge are G₀W₀'s, on r²SCAN, with a 2×2×2 mesh and a screening cutoff of 100 eV, and the images' correction is r²SCAN's.", "cell's_gap_eV": 2.53, "level_(+2/0)_from_the_conduction_edge_eV": -0.32}], "notes": ["At charge +2, the film doesn't go back once the defect is undone, but in r²SCAN stays 0.83 eV over where it began."], "note_on_the_runs": "A run of rough relaxations has up to four, with the time of all and the steps of the longest.", "run_times": ["rough r²SCAN relaxations of a search, in our DFT code, 35 runs (151 to 152 atoms): 80 to 1,149 s each on 4 vCPUs (AMD EPYC, AMD EPYC 9755, Intel Xeon).", "relaxations with a learned potential, and not DFT, 2 runs (151 atoms): 5 to 6 s each on one shared H100.", "r²SCAN relaxation and single point, in our DFT code, 5 runs (151 to 152 atoms): 209 to 643 s each on 8 vCPUs (AMD EPYC, AMD EPYC 9755, Intel Xeon).", "single points in HSE06, DD-PBE0, HISS, with the search for lower states, in our DFT code, 4 runs (151 to 152 atoms): 35 to 150 s each on one H100.", "HSE06 relaxation and single point, in our DFT code, 4 runs (151 to 152 atoms): 19 to 53 s each on one H100.", "the molecule O₂ in each method, in our DFT code (2 atoms): 289 s on 8 vCPUs (AMD EPYC 9755).", "r²SCAN force constants by finite differences, in our DFT code (152 atoms): 189 s on 8 vCPUs (AMD EPYC).", "single point with r²SCAN, then GW, in our DFT code (152 atoms): 33 s on one H100.", "single point with r²SCAN, then the RPA, in our DFT code, 2 runs (151 atoms): 76 s each on one H100.", "single points in r²SCAN, HSE06, DD-PBE0, HISS, with the search for lower states, in our DFT code (152 atoms): 100 s on one H100.", "single points in HSE06, with the search for lower states, in our DFT code (152 atoms): 34 s on one H100."]}